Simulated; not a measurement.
{"formula": "Ba6La2Ga4O15", "space_group": "Cc", "property": "relaxed structure and formation energy", "method": {"name": "r²SCAN", "program": "dft", "known_error": "On oxides and halides in our tests, it missed measured formation enthalpies by 0.07 eV per atom and volumes by 1% on average. Its competing phases and elements may have used any of our builds. Put on one zero, their energies agreed within 0.13 meV per atom in nine of ten, but about one magnetic run in fifty ended in another state."}, "notes": ["The hull is built from a list of measured and predicted phases of these elements, in the same method. Most of those were relaxed by a learned potential and then loosely by DFT, which in a few left the potential's cell as it was.", "A label such as Ba1 counts that element's sites, in the structure's order.", "The formation energy is relative to bcc Ba, double hcp La, α-Ga and O₂ molecules.", "Our list of phases has no other structure of this formula, so none was compared.", "The relaxed crystal is itself among the listed phases, one from the Materials Project.", "The gap in r²SCAN is typically 20 to 30% too narrow, by our tests."], "values": {"formation_energy_eV_per_atom": -2.832, "energy_above_hull_meV_per_atom": 0, "cohesive_energy_eV_per_atom": 5.57, "band_gap_eV": 4.27, "gap_is_direct": false, "least_direct_gap_eV": 4.29, "density_g_per_cm3": 6.23, "volume_Å3_per_atom": 15.99, "magnetic_order": "none", "dimensions_of_bonding": 3, "is_polar": true, "nearest_neighbours_Å": {"Ga–O": 1.81, "La–O": 2.39, "Ba–O": 2.55}, "neighbours": {"Ba1": "6 O at 2.55 to 2.85 Å [BaO₆ octahedron, uneven bonds, angles 72 to 107°]", "Ba2 and Ba5": "10 O at 2.76 to 3.31 Å", "Ba3": "8 O at 2.56 to 2.90 Å", "Ba4": "10 O at 2.76 to 3.52 Å and 5 Ga at 3.40 to 3.69 Å", "Ba6": "12 O at 2.72 to 3.34 Å and 1 Ga at 3.23 Å [BaO₁₂ cuboctahedron]", "La1 and La2": "8 O at 2.39 to 2.73 Å", "Ga1, Ga3 and Ga4": "4 O at 1.81 to 1.91 Å [GaO₄ tetrahedron, angles 97 to 118°]", "Ga2": "6 O at 1.89 to 2.18 Å", "O1": "1 Ga at 1.95 Å, 2 La at 2.44 and 2.66 Å and 3 Ba (2 at 2.82 and 1 at 2.89 Å)", "O2": "1 Ga at 1.82 Å and 5 Ba (4 at 2.58 to 3.10 and 1 at 3.52 Å)", "O3 and O14": "1 Ga at 1.89 to 1.94 Å, 1 La at 2.52 to 2.68 Å and 4 Ba at 2.56 to 2.84 Å", "O4 and O15": "2 Ga (1 at 1.91 and 1 at 2.16 to 2.18 Å) (174° apart), 1 La at 2.49 to 2.53 Å and 3 Ba at 2.69 to 3.09 Å", "O5 and O9": "1 Ga at 1.85 to 1.86 Å, 1 La at 2.41 to 2.43 Å and 4 Ba at 2.85 to 3.23 Å", "O6 and O11": "1 Ga at 1.85 to 1.86 Å, 2 La (1 at 2.39 to 2.40 and 1 at 2.72 to 2.73 Å) and 3 Ba at 2.90 to 3.20 Å", "O7 and O10": "1 Ga at 1.81 to 1.82 Å and 5 Ba at 2.55 to 3.31 Å", "O8": "1 Ga at 1.82 Å, 4 Ba (1 at 2.56 and 3 at 2.88 to 3.17 Å) and 1 La at 2.59 Å", "O12": "1 Ga at 1.82 Å, 4 Ba (2 at 2.57 to 2.76 and 2 at 3.17 to 3.34 Å) and 1 La at 2.69 Å", "O13": "2 Ga at 1.90 and 2.17 Å (174° apart), 2 La at 2.54 and 2.67 Å and 2 Ba at 2.76 and 3.15 Å"}, "shortest_distances_of_other_pairs_Å": {"La–Ga": 3.24, "Ba–Ba": 3.55, "Ba–La": 3.63, "La–La": 3.65}, "lowest_mixture_of_other_formulas": [{"formula": "BaLaGaO4", "space_group": "P2_12_12_1", "share_of_atoms": 0.518, "formation_energy_eV_per_atom": -2.992, "structure_is_from": "the Materials Project"}, {"formula": "Ba4Ga2O7", "space_group": "P2_1/c", "share_of_atoms": 0.481, "formation_energy_eV_per_atom": -2.658, "structure_is_from": "the Materials Project"}], "energy_above_that_mixture_meV_per_atom": -1}, "structure": {"cell": {"a": 11.912, "b": 20.416, "c": 7.102, "beta": 90.57}, "sites": [["Ba", "4a", 0, 0.0019, 0], ["Ba", "4a", 0.0045, 0.1746, 0.3364], ["Ba", "4a", 0.2202, 0.2626, 0.6666], ["Ba", "4a", 0.2378, 0.4137, 0.3343], ["Ba", "4a", 0.2584, 0.0876, 0.8239], ["Ba", "4a", 0.5002, 0.167, 0.5177], ["La", "4a", -0.0011, 0.4796, 0.6614], ["La", "4a", 0.2827, 0.2403, 0.1644], ["Ga", "4a", 0.0047, 0.1782, 0.8307], ["Ga", "4a", 0.0016, 0.3348, 0.4731], ["Ga", "4a", 0.2307, 0.4125, 0.8388], ["Ga", "4a", 0.2693, 0.0878, 0.3242], ["O", "4a", 0.0008, 0.417, 0.3324], ["O", "4a", 0.0227, 0.0992, 0.7146], ["O", "4a", 0.1201, 0.295, 0.3265], ["O", "4a", 0.1218, 0.3811, 0.6607], ["O", "4a", 0.1257, 0.1964, 0.9893], ["O", "4a", 0.135, 0.4667, 0.9712], ["O", "4a", 0.1476, 0.0446, 0.232], ["O", "4a", 0.2372, 0.1642, 0.4455], ["O", "4a", 0.2703, 0.3417, 0.9871], ["O", "4a", 0.3498, 0.4548, 0.7353], ["O", "4a", 0.3631, 0.0336, 0.4645], ["O", "4a", 0.3713, 0.3103, 0.4505], ["O", "4a", 0.374, 0.1209, 0.1488], ["O", "4a", 0.3815, 0.2061, 0.8423], ["O", "4a", 0.4946, 0.2485, 0.1639]], "relaxed_in": "r²SCAN", "before_relaxation": {"source": "a calculated one from the Materials Project", "space_group": "Cc", "cell": {"a": 12.023, "b": 20.696, "c": 7.205, "beta": 90.61}, "sites": [["Ba", "4a", 0, 0.0003, 0], ["Ba", "4a", 0.001, 0.174, 0.3303], ["Ba", "4a", 0.2179, 0.2612, 0.6619], ["Ba", "4a", 0.2419, 0.4125, 0.3302], ["Ba", "4a", 0.2595, 0.0875, 0.8302], ["Ba", "4a", 0.4983, 0.1674, 0.5142], ["La", "4a", 0.0002, 0.48, 0.6541], ["La", "4a", 0.2818, 0.2395, 0.1589], ["Ga", "4a", 0.0021, 0.1782, 0.8284], ["Ga", "4a", 0.0037, 0.3351, 0.4654], ["Ga", "4a", 0.2308, 0.4115, 0.8339], ["Ga", "4a", 0.2689, 0.0871, 0.325], ["O", "4a", 0.0012, 0.4177, 0.3263], ["O", "4a", 0.0057, 0.0968, 0.7257], ["O", "4a", 0.1221, 0.2946, 0.3172], ["O", "4a", 0.1216, 0.3813, 0.652], ["O", "4a", 0.1286, 0.1949, 0.9786], ["O", "4a", 0.1357, 0.4672, 0.9625], ["O", "4a", 0.1472, 0.045, 0.2276], ["O", "4a", 0.2311, 0.1621, 0.4466], ["O", "4a", 0.2695, 0.3394, 0.9792], ["O", "4a", 0.3522, 0.4511, 0.7296], ["O", "4a", 0.3646, 0.0318, 0.4596], ["O", "4a", 0.371, 0.3043, 0.4492], ["O", "4a", 0.3741, 0.1214, 0.151], ["O", "4a", 0.3818, 0.2046, 0.8366], ["O", "4a", 0.4921, 0.2509, 0.1532]]}}, "notes_on_the_results": {"notes": ["DFT reaches this structure both by itself and after a learned potential has taken the relaxation's first steps. No distortion of lower symmetry was looked for, except any that an order of spins or orbitals brings, so the crystal may be unstable against one.", "Through its 6 to 12 O, each Ba shares faces with 3 to 6 Ba, 0 to 4 La and 0 to 5 Ga, edges with 0 to 5 Ba and 0 to 4 Ga, and corners with 3 to 10 Ba, 0 to 2 La and 0 to 6 Ga. Through its 8 O, La1 shares faces with 6 Ba, 2 La and 1 Ga, edges with 2 Ga, and corners with 4 Ba, 1 La and 3 Ga. Through its 8 O, La2 shares faces with 8 Ba and 1 Ga, edges with 2 Ga, and corners with 4 Ba, 1 La and 3 Ga. Through its 4 to 6 O, each Ga shares faces with 1 to 6 Ba and 0 to 2 La, edges with 0 to 5 Ba and 0 to 2 La, and corners with 1 to 3 Ba, 1 to 2 La and 1 to 3 Ga (Ga–O–Ga 174°).", "No moments survive from a start with parallel spins.", "The band gap is indirect, from the zone-boundary point k = (0, 1, 0) to Γ. The least direct gap lies at Γ. Here k is in the reciprocal axes of the conventional cell."]}, "run_times": {"relaxation_and_ground_state": ["The learned potential PET-MAD, first guess at the structure, which DFT may not use (54 atoms): 23 s on 4 vCPUs (Intel Xeon).", "r²SCAN single point, 2 runs (54 atoms, 12 k-points, spin-polarised): 60 to 98 s each on 4 vCPUs (Intel Xeon 6975P-C).", "r²SCAN single point (54 atoms, 48 k-points): 4 s on one H100 GPU.", "r²SCAN relaxation (54 atoms, 12 k-points, 7 steps): 27 s on 16 vCPUs (AMD EPYC).", "r²SCAN relaxation (54 atoms, 9 k-points, 5 steps): 6.5 min on 4 vCPUs (AMD EPYC 7R43).", "r²SCAN single point with band energies (54 atoms, 12 k-points, bands at 42 k-points): 5 s on one H100 GPU.", "r²SCAN single point with band energies (54 atoms, 12 k-points, bands at 11 k-points): 25 s on 16 vCPUs (AMD EPYC).", "Together these used 52 vCPU-minutes and 9 s of an H100."]}}